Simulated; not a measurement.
{"formula": "Cu3In3O8", "space_group": "P2_1/c", "property": "refractive index and optical absorption", "method": {"name": "r²SCAN by independent particles, moved to HSE06's gap, without excitons, local fields, phonons or spin–orbit coupling", "program": "dft", "known_error": "We have no test on magnets, and in our tests on 54 other crystals with direct gaps over 1.2 eV, it missed the refractive index measured below the gap by 3% on average."}, "notes": ["Spin–orbit coupling, which is left out, may change the gap and this spectrum.", "The onsets share the error of HSE06's gap. In our tests on nine magnetic oxides of copper, HSE06's gap was always wider than the measured one, by 1.4 eV on average.", "The remaining notes are on the crystal's structure and ground state.", "r²SCAN can choose the wrong magnetic order, or give one to a crystal that really has none."], "caution": "Some of these results are doubtful; see the notes after them.", "structure": {"cell": {"a": 6.11, "b": 10.066, "c": 5.894, "beta": 110.75}, "sites": [["Cu", "2a", 0, 0, 0], ["Cu", "4e", 0.0242, 0.1922, 0.4954], ["In", "2d", 0.5, 0, 0.5], ["In", "4e", 0.4496, 0.6671, 0.477], ["O", "4e", 0.0197, 0.6511, 0.3353], ["O", "4e", 0.2975, 0.6561, 0.0792], ["O", "4e", 0.3227, 0.0128, 0.1031], ["O", "4e", 0.3522, 0.1724, 0.6242]], "relaxed_in": "r²SCAN", "starting_structure": "a calculated one from the Materials Project"}, "values": {"refractive_index_at_long_wavelengths": 2.48, "electronic_permittivity": 6.13, "refractive_index_at_589_nm": 3.81, "refractive_index_at_589_nm_by_polarisation": {"nearly perpendicular to the bc plane": 2.85, "at 3° from c": 4.01, "along b": 4.43}, "birefringence_at_long_wavelengths": 0.172, "birefringence_at_589_nm": 1.586, "abbe_number": null, "onset_of_direct_absorption_at_1_per_μm_eV": 2.04, "onset_above_band_gap_eV": 0.0, "onset_of_direct_absorption_at_10_per_μm_eV": 2.09, "direct_absorption_at_589_nm_per_μm": 12, "efficiency_of_an_ideal_solar_cell_0.5_μm_thick_by_direct_absorption_percent": 22.0}, "ground_state": {"method": "r²SCAN", "program": "dft", "energy_above_hull_meV_per_atom": 32, "magnetic_order": "antiferromagnetic"}, "notes_on_the_results": {"notes": ["Every transition is moved up by 1.30 eV, which makes the least direct gap 2.04 eV, as in HSE06. That is also its band gap.", "The transition across r²SCAN's least direct gap is weak: its Kane energy 2|p|²/m is 0.10 eV, as a mean over polarisations. That is summed over the 2 transitions within about 0.03 eV of the lowest. The first transition at that point whose mean Kane energy is 1 eV or more lies 2.68 eV higher. But absorption is strong just above that gap, so the transition across the least direct gap doesn't describe the edge.", "The polarisations' onsets lie close together: their spread, from where one reaches 1 per μm to where all do, is 0.01 eV.", "Up to 9 eV, the mean ε₂, smoothed, has peaks of 9.6 at 2.3 eV and 4.5 at 3.0 eV.", "Light of 589 nm lies above the direct gap, so the index there is the real part of a complex one, which we haven't tested and which can change fast with the wavelength. The mean index doesn't rise from 656 nm to 486, where it is 3.08 and 1.84, so it has no Abbe number.", "Sunlight (AM1.5G) offers 13.8 mA/cm² above the band gap of 2.04 eV, of which a film 500 nm thick on a mirror, with no reflection at its front, absorbs 13.8. With only the radiative loss of a perfect absorber with that gap, a film's efficiency would be 22.0%. That is as uncertain as the absorption near the edge.", "The shift exceeds the gap that it corrects, so the strength of the absorption near the edge is uncertain. Where that absorption is strong, the index is uncertain too, even at long wavelengths. In a magnet one shift for all transitions is crude, and those within an ion's own shell, which colour many such crystals, are missing.", "The remaining notes are on the crystal's structure and ground state.", "Without a U, the gap in r²SCAN of a compound with moments on an open d shell can be several times too narrow."]}, "run_times": {"this_property": ["HSE06 single point with band energies (56 atoms, 8 k-points, bands at 7 k-points, spin-polarised): 2.5 min on 32 vCPUs (AMD EPYC).", "r²SCAN single point with independent-particle optics, 2 runs (56 atoms, 72 k-points, spin-polarised): 4.2 min (1 k-point for the optics, 69 empty bands) and 1.8 h (152 empty bands) on 16 vCPUs (AMD EPYC).", "Together these used 32 vCPU-hours."]}}